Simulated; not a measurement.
{"formula": "Pd4AuHgAs", "space_group": "P4/mmm", "property": "optical response and colour of a metal", "method": {"name": "r²SCAN", "program": "dft", "known_error": "In our tests on 21 metals, its reflectance near 633 nm missed the measured one by 4 percentage points in the median, but by 19 to 28 in copper, TiN and AuAl₂, and in an earlier test by 38 in VN."}, "notes": ["The spectrum is that of independent particles, without local fields or spin–orbit coupling. The free electrons' damping isn't calculated, but taken as 0.1 eV. The transitions between bands are smeared by 0.1 eV, and their lifetimes, which would smooth peaks and dips, are left out.", "A reflectance is a flat surface's at normal incidence, and the colour is that of its mirror reflection in daylight. They and ε are means over polarisations. The film is free-standing and has that mean ε, and the sunlight is AM1.5G. The sphere is far smaller than the wavelength, and a value for a range is a mean over photon energy.", "The lowest plasmon is taken as the first energy at which ε₁ rises through zero with an ε₂ under 2, or under 5 if that zero is sharp."], "values": {"unscreened_plasma_energy_of_free_electrons_eV": 4.24, "least_unscreened_plasma_energy_over_polarisations_eV": 4.07, "polarisation_of_plasmon_and_onset": "along c", "lowest_plasmon_eV": null, "interband_onset_eV": null, "reflectance_percent": {"450 nm": 54, "550 nm": 58, "633 nm": 61, "650 nm": 61}, "permittivity_at_633_nm": {"ε1": -6.1, "ε2": 21}, "interband_ε2": {"0.5 eV": 65, "0.75 eV": 41, "1 eV": 24, "1.25 eV": 30, "1.5 eV": 33, "2 eV": 20, "3 eV": 11, "5 eV": 5.6}, "plasmonic_quality_−ε1/ε2_at_633_nm": 0.29, "colour_CIELAB": {"L*": 81, "a*": 0, "b*": 5, "C*": 5}, "sunlight_absorbed_by_an_opaque_piece_percent": 39, "daylight_through_a_10_nm_film_percent": 24, "width_of_hyperbolic_range_eV": 0.0, "absorption_of_a_small_sphere_in_water_um2_per_um3": {"400 to 700 nm": 18, "700 to 1350 nm": 4.8}, "mean_interband_ε2_from_800_to_2500_nm": 35}, "structure": {"cell": {"a": 4.064, "c": 7.084}, "sites": [["Pd", "4i", 0, 0.5, 0.2936], ["Au", "1a", 0, 0, 0], ["Hg", "1c", 0.5, 0.5, 0], ["As", "1b", 0, 0, 0.5]], "relaxed_in": "r²SCAN", "starting_structure": "a calculated one, made by putting other elements into a structure from the Materials Project or the Crystallography Open Database and relaxing it with the learned potential PET-OMat"}, "ground_state": {"method": "r²SCAN", "program": "dft", "energy_above_hull_meV_per_atom": 0, "magnetic_order": "none"}, "notes_on_the_results": {"notes": ["The free electrons' plasma energy is 4.24 eV (4.1 across c and 4.6 along c). The plasmon is given for light polarised along c, where the crystal conducts best. That polarisation's ε₁ first rises through zero at 1.20 eV, but with an ε₂ of 19 that is too damped to count as a plasmon. That polarisation has no plasmon up to 24 eV.", "Up to 8 eV, the mean ε₂ of the transitions between bands has a local peak of 35 at 1.4 eV. For light polarised along c, the ε₂ of the transitions between bands is already over 1 at 0.3 eV, the lowest energy that is looked at, so no onset is given.", "The absorption of a small sphere of it in water has no strong, clear peak between 0.5 and 5 eV, but rises to 74 μm² per μm³ by 5 eV. The sphere's plasmon needs ε₁ near −3.5 and a small ε₂.", "From 7.18 eV to 7.77 eV, ε₁ is negative for one polarisation and positive for another, and that is the widest of several such stretches. But to count as hyperbolic it has to be larger in size than ε₂ in both, and no such range is 0.05 eV wide. Within that stretch it comes nearest at 7.51 eV, where ε is −0.20 + 3.9i across c and 0.20 + 4.1i along c."]}, "run_times": {"this_property": ["r²SCAN single point with independent-particle optics (7 atoms, 486 k-points, 120 bands, k·p interpolation between the k-points): 2.0 min on 4 vCPUs (Intel Xeon)."]}}